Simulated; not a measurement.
{"formula": "La3Cr2AmV2O12", "space_group": "P2", "property": "altermagnetism and spin splitting", "method": {"name": "r²SCAN+U (U = 1 eV on Cr and 1 eV on V)", "program": "dft", "known_error": "Its classing of a given order agreed with a second analysis for all 137 antiferromagnets in our tests, so it is as sure as the calculated order and structure."}, "notes": ["These values belong to the calculated collinear order, which may well not be the real one, and another order would have others.", "The values leave out spin–orbit coupling.", "The remaining notes are on the crystal's structure and ground state.", "Nearly all the compounds of Am from which the hull is built are copies of like elements' compounds, so a missing competing phase is likelier than usual.", "A partly filled 5f shell has several states in r²SCAN, and a calculation can end in one that is up to 0.1 eV per atom above the lowest, with another gap and another ranking of the magnetic orders. An order of the 5f electrons can distort a crystal far more here than it really does: in our tests it strained a cubic one by 3.5%. In our tests against measurement, r²SCAN bound trivalent americium too weakly, by about 0.8 eV for each Am atom, and tetravalent by 0.4. So it can make americium divalent where it really isn't.", "The moments on americium are the spins alone, without the orbital moment. In trivalent americium, the usual kind, the orbital moment cancels the spin, so americium may really have no moment.", "r²SCAN puts the filled 5f levels of americium too high and the empty ones too low, so the real gap may be much wider than r²SCAN's, as it was by 1.5 to 2 eV in our tests of three dioxides.", "r²SCAN+U can choose the wrong magnetic order, or give one to a crystal that really has none."], "caution": "The crystal's structure or ground state is in some doubt; see the notes after the results.", "values": {"is_altermagnet": false, "largest_spin_moment_within_a_sphere_μB": 5.63}, "structure": {"cell": {"a": 3.941, "b": 7.788, "c": 7.687, "beta": 90.01}, "sites": [["La", "1a", 0, 0, 0], ["La", "1a", 0, 0.4935, 0], ["La", "1b", 0, 0.9938, 0.5], ["Cr", "2e", 0.4984, 0.2441, 0.7481], ["Am", "1b", 0, 0.4857, 0.5], ["V", "2e", 0.4985, 0.7415, 0.7478], ["O", "1c", 0.5, 0.2961, 0], ["O", "1c", 0.5, 0.6937, 0], ["O", "1d", 0.5, 0.1888, 0.5], ["O", "1d", 0.5, 0.795, 0.5], ["O", "2e", 0.001, 0.741, 0.2502], ["O", "2e", 0.0015, 0.246, 0.2517], ["O", "2e", 0.4945, 0.4899, 0.6919], ["O", "2e", 0.4997, 0.9966, 0.1999]], "relaxed_in": "r²SCAN+U (U = 1 eV on Cr and 1 eV on V)", "starting_structure": "a guess, made by putting other elements into another crystal's structure, with its cell estimated from like compounds, by learned potentials and a fit to DFT's volumes"}, "ground_state": {"method": "r²SCAN+U", "program": "dft", "energy_above_hull_meV_per_atom": 31, "magnetic_order": "antiferromagnetic"}, "notes_on_the_results": {"notes": ["In the calculated order, spins are opposed in half of the Am–Cr pairs at 3.33 Å and in half of the Am–V pairs at 3.39 Å. The real crystal's pattern can be another.", "It isn't an altermagnet, since a translation takes one spin's atoms to the other's, which makes the two spins' bands the same at every k-point. None of the orders that were searched is one.", "The remaining notes are on the crystal's structure and ground state.", "The crystal's structure is within 0.1 Å of space group Pmm2.", "The crystal's relaxation began in space group Pmm2 with 20 atoms in the primitive cell, and didn't keep that symmetry.", "The ground state's band edges weren't searched for again with spin–orbit coupling, so its gap with that may be too wide."]}}